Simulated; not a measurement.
{"formula": "Ti3Ir2Pt", "space_group": "P4/mmm", "property": "Bader charges", "method": {"name": "r²SCAN, with Bader's analysis of the density", "program": "our DFT code", "known_error": "In our tests on over 100 crystals, our DFT code's and VASP's mean charges of an element differed by 0.01 e in the median, and by about 0.3 e at most, in perchlorates, where our DFT code's match a calculation with all the electrons."}, "notes": ["Sites are numbered by element in the order of the structure's list, and are given only where an element's atoms differ by 0.05 e or more.", "A Bader charge is not an oxidation state: in a salt it's usually smaller, and in an alloy it also counts how the atoms share the space.", "Our own script averages the atoms' charges, and gives any maximum of the density on a bond between two like atoms of a non-metal or metalloid to those atoms.", "Electrons between the atoms, as in an electride, count as an atom's unless the density has a maximum there.", "The values leave out spin–orbit coupling.", "The remaining notes are on the crystal's structure and ground state.", "r²SCAN can give a metal moments that are too large, or that the real one lacks, and can choose the wrong order."], "caution": "The crystal's structure or ground state is in some doubt; see the notes after the results.", "values": {"mean_charges_e": {"Ti": 1.49, "Ir": -1.55, "Pt": -1.37}, "charges_of_unlike_sites_e": {"Ti1": 1.54, "Ti2": 1.47}, "mean_basin_volumes_Å3": {"Ti": 9.3, "Ir": 20.6, "Pt": 21.5}}, "structure": {"cell": {"a": 2.893, "c": 10.818}, "sites": [["Ti", "1a", 0, 0, 0], ["Ti", "2g", 0, 0, 0.3235], ["Ir", "2h", 0.5, 0.5, 0.1577], ["Pt", "1d", 0.5, 0.5, 0.5]], "relaxed_in": "r²SCAN", "starting_structure": "a calculated one from the Alexandria database"}, "ground_state": {"method": "r²SCAN", "program": "our DFT code", "energy_above_hull_meV_per_atom": 24, "magnetic_order": "antiferromagnetic", "kind_of_order_is_decided_in_this_method": false}, "notes_on_the_results": {"notes": ["The remaining notes are on the crystal's structure and ground state.", "The magnetic order is undecided, since the lowest states are too close to rank with confidence."]}, "run_times": {"this_property": ["Our DFT code, r²SCAN single point with Bader charges (12 atoms, 576 k-points, spin-polarised): 31 s on 16 vCPUs (AMD EPYC)."]}}